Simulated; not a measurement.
{"formula": "Cu6Hg3Sb4S12", "space_group": "R3", "property": "elastic stiffness", "method": {"name": "r²SCAN, from the stresses under strains of about 1% with the atoms relaxed, at 0 K", "program": "dft", "known_error": "In our tests of r²SCAN on semiconductors and insulators without moments, the bulk modulus was typically 6% from the measured one (167 crystals), and the shear modulus 4%, mostly too high (57). The strained cells have tetrahedra with Blöchl's correction."}, "notes": ["The constants are the independent ones, in Voigt's notation, with x along a and y in the plane of a and b.", "The first three moduli are a polycrystal's, as Hill's means of Reuss's and Voigt's bounds, and they give the sound speeds and the Debye temperature. The hydrostatic bulk modulus is a single crystal's, in the limit of zero pressure. The minimum conductivity is Cahill's estimate of what vibrations alone would carry in the same solid fully disordered, at high temperature, and isn't the crystal's.", "An elastically stable crystal can still have unstable vibrations.", "The values leave out spin–orbit coupling.", "The remaining notes are on the crystal's structure and ground state.", "r²SCAN puts Cu's and Ag's filled d levels too high, so such a compound's gap is typically 0.6 to 1.1 eV too narrow, and can close."], "caution": "The crystal's structure or ground state is in some doubt; see the notes after the results.", "structure": {"cell": {"a": 14.076, "c": 9.511}, "sites": [["Cu", "9b", 0.0305, 0.4386, 0], ["Cu", "9b", 0.0512, 0.8931, 0.6725], ["Hg", "9b", 0.106, 0.7443, 0.0066], ["Sb", "3a", 0, 0, 0.3059], ["Sb", "9b", 0.1657, 0.049, 0.9954], ["S", "9b", 0.027, 0.4236, 0.759], ["S", "9b", 0.0623, 0.8864, 0.4304], ["S", "9b", 0.1047, 0.764, 0.7312], ["S", "9b", 0.1899, 0.0612, 0.7392]], "relaxed_in": "r²SCAN", "starting_structure": "a calculated one from the Materials Project"}, "values": {"bulk_modulus_GPa": 58.5, "shear_modulus_GPa": 24.1, "young_modulus_GPa": 63.6, "poisson_ratio": 0.32, "elastically_stable": true, "elastic_constants_GPa": {"C11": 97.9, "C12": 43.6, "C13": 36.1, "C33": 99.8, "C44": 20.9, "C14": -6.0, "C15": -5.6}, "density_g_per_cm3": 5.66, "hydrostatic_bulk_modulus_GPa": 58.5, "bulk_modulus_bounds_GPa": [58.5, 58.5], "shear_modulus_bounds_GPa": [22.4, 25.8], "universal_anisotropy_index": 0.76, "bulk_over_shear_modulus": 2.43, "young_moduli_along_x_y_z_GPa": [67.7, 67.7, 81.4], "linear_compressibilities_along_x_y_z_per_TPa": [5.53, 5.53, 6.02], "longitudinal_sound_speed_km_per_s": 4.0, "transverse_sound_speed_km_per_s": 2.06, "mean_sound_speed_km_per_s": 2.31, "debye_temperature_K": 246, "minimum_lattice_thermal_conductivity_W_per_m_K": 0.58}, "measured": ["Measured: density 5.88 g/cm³ (gruzdevite, calculated from X-ray cell)."], "ground_state": {"method": "r²SCAN", "program": "dft", "energy_above_hull_meV_per_atom": 16, "magnetic_order": "none"}, "notes_on_the_results": {"notes": ["The remaining notes are on the crystal's structure and ground state.", "The ground state's band edges weren't searched for again with spin–orbit coupling, so its gap with that may be too wide."]}, "run_times": {"this_property": ["r²SCAN relaxation in a fixed cell for the elastic constants, 4 runs (25 atoms, 7×7×7 k-mesh): from 2.3 min to 2.6 min (both of those: 7 steps) on 16 vCPUs (AMD EPYC), summing to 10 min."]}}